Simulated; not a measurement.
{"formula": "ZrSe", "space_group": "Pnma", "property": "band gap", "method": {"name": "HSE06, without phonons or spin–orbit coupling", "program": "dft", "known_error": "In our tests HSE06 closed several narrow gaps, of up to 0.3 eV, and an optical one of 0.75 eV. A zero can also be false where the real crystal has a lower symmetry."}, "notes": ["The calculation keeps the crystal's symmetry, so it could miss a gap that needs orbitals or charges to order, or atoms to pair."], "structure": {"cell": {"a": 7.129, "b": 3.555, "c": 6.483}, "sites": [["Zr", "4c", 0.0063, 0.25, 0.2005], ["Se", "4c", 0.2187, 0.25, 0.5763]], "relaxed_in": "r²SCAN", "starting_structure": "a guess, made by putting other elements into a known structure and scaling its cell"}, "values": {"band_gap_eV": 0.0}, "ground_state": {"method": "r²SCAN", "program": "dft", "energy_above_hull_meV_per_atom": 82, "band_gap_eV": 0.0, "magnetic_order": "none"}, "notes_on_the_results": {"notes": ["The remaining notes are on the crystal's structure and ground state.", "The crystal lies 82 meV per atom above another structure of this formula, one from the Materials Project in space group P-6m2."]}, "run_times": {"this_property": ["HSE06 single point with band energies (8 atoms, 108 k-points, bands at 11 k-points): 3.1 min on 16 vCPUs (AMD EPYC)."]}}